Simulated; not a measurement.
{"formula": "Sr2Zn3As2O2", "space_group": "I4/mmm", "property": "dielectric response", "method": {"name": "r²SCAN perturbation theory, at 0 K", "program": "dft", "known_error": "In our tests against measurements, in r²SCAN, electronic permittivities of main-group and closed-shell compounds were typically 4% too high (65 crystals), and static ones from 20 to 40 were 16% off (20, mostly measured at room temperature)."}, "notes": ["In our tests on crystals that have gaps under 1.5 eV and no Pb or Bi, the electronic permittivity was up to 40% off.", "The indices and the reflectance, at normal incidence, hold well below the gap and above the vibrations, and the polarisability is by Clausius and Mossotti's relation. A single permittivity is a mean over directions, and the single index and the reflectance follow from the mean electronic permittivity. The principal indices are listed lowest first, and the birefringence is their spread.", "Tensors have x along a and y in the plane of a and b, and a Born tensor is that of the atom at its site's listed position, with a row for each direction of the field. An element's sites are numbered in the structure's order.", "The listed frequencies are harmonic, at Γ and transverse, with each degenerate set given once. Stability away from Γ wasn't calculated.", "The remaining notes are on the crystal's structure and ground state.", "The gap of an oxide of Zn, Cd, In or tetravalent Sn in r²SCAN is often half the real one."], "caution": "Some of these results are doubtful; see the notes after them.", "structure": {"cell": {"a": 4.081, "c": 18.977}, "sites": [["Sr", "4e", 0, 0, 0.4153], ["Zn", "2a", 0, 0, 0], ["Zn", "4d", 0, 0.5, 0.25], ["As", "4e", 0, 0, 0.1693], ["O", "4c", 0, 0.5, 0]], "relaxed_in": "r²SCAN", "starting_structure": "a calculated one from the Materials Project"}, "values": {"static_permittivity": 22.7, "electronic_permittivity": 8.09, "ionic_permittivity": 14.6, "refractive_index": 2.84, "principal_refractive_indices": [2.689, 2.919, 2.919], "birefringence": 0.23, "reflectance_below_the_gap": 0.23, "electronic_polarisability_Å3_per_formula_unit": 26.5, "static_permittivity_tensor": [[18.4, 0, 0], [0, 18.4, 0], [0, 0, 31.3]], "electronic_permittivity_tensor": [[8.52, 0, 0], [0, 8.52, 0], [0, 0, 7.23]], "born_charges_e": [{"site": "Sr", "mean": 2.81, "tensor": [[2.54, 0, 0], [0, 2.54, 0], [0, 0, 3.33]]}, {"site": "Zn1", "mean": 2.58, "tensor": [[2.44, 0, 0], [0, 2.44, 0], [0, 0, 2.87]]}, {"site": "Zn2", "mean": 1.57, "tensor": [[2.06, 0, 0], [0, 2.06, 0], [0, 0, 0.61]]}, {"site": "As", "mean": -2.79, "tensor": [[-3.13, 0, 0], [0, -3.13, 0], [0, 0, -2.12]]}, {"site": "O", "mean": -2.88, "tensor": [[-2.41, 0, 0], [0, -2.97, 0], [0, 0, -3.26]]}], "infrared_active_frequencies_cm-1": [58, 74, 122, 158, 165, 218, 276, 329, 480], "permittivity_that_each_adds": [5.49, 0.05, 0.46, 2.35, 1.75, 0.97, 2.23, 1.1, 0.19], "other_optical_frequencies_cm-1": [79, 113, 129, 182, 187, 187, 204], "highest_polar_longitudinal_frequency_cm-1": 491}, "ground_state": {"method": "r²SCAN", "program": "dft", "energy_above_hull_meV_per_atom": 0, "magnetic_order": "none"}, "notes_on_the_results": {"notes": ["The k-mesh may be coarse for the vibrations. It wasn't refined further, since a small error in their forces would change the static permittivity by under 4%.", "The least direct gap is only 1.12 eV in r²SCAN, whose gaps are usually too narrow, so the electronic permittivity and the figures that grow with it may be too large. In our tests r²SCAN's ε∞ was 7% above measurement in GaAs, but 29% in Cu₂O, whose band edge has d states.", "Of the 14.6 that the ions add to the mean permittivity, 5.49 comes from the vibration at 58 cm⁻¹ (kinetic energy 69% Zn and 23% As), 2.35 from that at 158 cm⁻¹ (54% As and 44% Zn) and 2.23 from that at 276 cm⁻¹ (84% O and 15% Zn). The polar vibrations' mean frequency, weighted by what each adds and taken over inverse squares, is 88 cm⁻¹.", "The lowest optical vibration's kinetic energy is 69% Zn and 23% As, and the highest one's 96% O.", "The structure's symmetry forbids piezoelectricity."]}, "run_times": {"this_property": ["r²SCAN DFPT Γ-point phonons, permittivity and Born charges with their ground state (9 atoms, 144 k-points, 576-point k-mesh for the density and further k-points of its own for the field's response): 2.3 min on 4 vCPUs (Intel Xeon 6975P-C)."]}}